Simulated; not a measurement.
{"formula": "Zr3Te", "space_group": "I-4", "property": "electric field gradients and quadrupole couplings", "method": {"name": "r²SCAN", "program": "dft", "known_error": "In our tests on 74 crystals, 83 quadrupole couplings of various elements lay typically 10% from the measured ones, and within 25% four times in five, though small ones can be far off."}, "notes": ["The gradients are for atoms at rest. Vzz is the tensor's principal value of largest size. A coupling is the size of eQVzz/h, for the isotope's tabulated quadrupole moment Q (Stone, IAEA, INDC(NDS)-0833, 2021). A site's number counts its element's sites in the structure's order.", "Spin–orbit coupling is left out, which can move the gradients at and beside Te. In our tests it moved some heavy elements' by next to nothing, and Bi's in Bi₂Se₃ by over half."], "caution": "Some of these results are doubtful; see the notes after them.", "values": {"sites": {"Zr1": {"Vzz_1e21_V_per_m2": -8.88, "asymmetry": 0.64, "Vzz_axis": "at 59° to its shortest bond (to Te)", "isotope": "91Zr", "quadrupole_coupling_size_MHz": 37.8, "highest_NQR_line_MHz": 10.6}, "Zr2": {"Vzz_1e21_V_per_m2": -4.2, "asymmetry": 0.36, "Vzz_axis": "towards a neighbouring Zr", "isotope": "91Zr", "quadrupole_coupling_size_MHz": 17.9, "highest_NQR_line_MHz": 5.24}, "Zr3": {"Vzz_1e21_V_per_m2": -6.79, "asymmetry": 0.33, "Vzz_axis": "towards a neighbouring Zr", "isotope": "91Zr", "quadrupole_coupling_size_MHz": 28.9, "highest_NQR_line_MHz": 8.5}, "Te": {"Vzz_1e21_V_per_m2": 5.37, "asymmetry": 0.8}}}, "structure": {"cell": {"a": 11.392, "c": 5.664}, "sites": [["Zr", "8g", 0.0195, 0.1414, 0.2276], ["Zr", "8g", 0.0823, 0.6032, 0.0386], ["Zr", "8g", 0.1856, 0.7171, 0.4871], ["Te", "8g", 0.0329, 0.2113, 0.7264]], "relaxed_in": "r²SCAN", "starting_structure": "a calculated one from the Materials Project"}, "ground_state": {"method": "r²SCAN", "program": "dft", "energy_above_hull_meV_per_atom": 0, "magnetic_order": "none"}, "notes_on_the_results": {"notes": ["At Te, a coarser mesh of k-points may change the gradient by up to a quarter, or by 0.04 × 10²¹ V/m² where it is small."]}, "run_times": {"this_property": ["r²SCAN single point with electric field gradients, 2 runs (16 atoms): 27 s (320 k-points) and 38 s (648 k-points) on 16 vCPUs."]}}